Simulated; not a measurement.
{"formula": "KLaO2", "space_group": "R-3m", "property": "lattice thermal conductivity", "of": {"temperature_K": 600}, "method": {"name": "the phonons' Boltzmann equation with three-phonon, four-phonon and isotope scattering, and wave-like tunnelling between branches, on forces from r²SCAN", "program": "The DFT code, phono3py 4.13 and FourPhonon 1.3, with our own scripts for the force constants", "known_error": "In our tests near 300 K, some in PBEsol, crystals that were too anharmonic for this method or had imaginary modes came out at 0.3 to 4 times the measured value."}, "notes": ["Wavevectors q are in the reciprocal axes of the conventional cell.", "The remaining notes are on the crystal's structure and ground state.", "The gap in r²SCAN is typically 20 to 30% too narrow, by our tests."], "caution": "Some of these results are doubtful; see the notes after them.", "structure": {"cell": {"a": 3.717, "c": 18.651}, "sites": [["K", "3a", 0, 0, 0], ["La", "3b", 0, 0, 0.5], ["O", "6c", 0, 0, 0.2311]], "relaxed_in": "r²SCAN", "starting_structure": "a measured one from the Crystallography Open Database"}, "values": {"conductivity_W_per_m_K": null}, "ground_state": {"method": "r²SCAN", "program": "dft", "energy_above_hull_meV_per_atom": 0, "magnetic_order": "none"}, "notes_on_the_results": {"notes": ["The conductivity isn't settled, since at 600 K the calculated widths of its phonons are on average 8.0% of their frequencies, and we trust this perturbation theory only up to 8%. The fitted force constants give no imaginary phonon.", "The solution itself came to 2.28 W/(m K), as a mean over directions. That and the figures below may be far off, and count as no values. In our tests, crystals that were too anharmonic mostly came out at 0.4 to 0.9 times their measured conductivities, but CuI at 4 times. The force constants were fitted to the forces in 108 randomly displaced supercells, with Born charges found by perturbation theory with r²SCAN.", "By direction, the solution came to 2.79 W/(m K) in the plane of a and b, and 1.27 along c.", "The heat capacity is 2.17 MJ/(m³ K). In displacements as large as classical thermal motion's, the cubic forces are 27% of the harmonic ones. The strongest bonds set that figure, which says little of a loosely held atom. Over all the modes, most of which carry little heat, the phonons' widths are on average 8.0% of their frequencies. Four-phonon collisions make 17% of the scattering of those that carry the heat.", "Half of the heat is carried by phonons below 67 cm⁻¹, and nine tenths below 179, in a spectrum that reaches 490. Half is carried by free paths of over 7.0 nm, in modes that hold 1.8% of the heat capacity. Half is carried by phonons that are faster than 2.9 km/s, and half by those that live longer than 2.5 ps. These medians follow whichever modes still carry the heat, so more scattering can raise them. Those figures are of the mean over directions. In the worst one, half of the heat is carried by modes that hold 0.27% of the heat capacity, and the carriers' velocities have a median component that way of 2.0 km/s, and their lifetimes a median of 5.8 ps. In the best, those are 1.3%, 2.3 km/s and 2.1 ps.", "By frequency, in steps of 50 cm⁻¹ from zero, the shares of the heat are 36, 32, 21, 3, 2 and 3%, with 5% above 300. By branch, counted from the lowest at each wavevector, the first 6 carry 15, 32, 28, 7, 8 and 1%, and the other 6 together 9%.", "These are the 8 modes with the largest shares of the heat on this mesh of 3,249 wavevectors, each with its number of equivalent wavevectors, its frequency, speed and lifetime, and their joint share: branch 3 at q = (1/19, 0, 0), ×6, 33 cm⁻¹, 5.9 km/s, 20 ps, 5.9%; branch 2 at q = (1/19, 0, 0), ×6, 19 cm⁻¹, 3.4 km/s, 34 ps, 3.3%; branch 2 at q = (1/19, 0, 1/3), ×6, 25 cm⁻¹, 3.0 km/s, 33 ps, 2.5%; branch 1 at q = (1/19, 0, 1/3), ×6, 23 cm⁻¹, 3.0 km/s, 31 ps, 2.4%; branch 3 at q = (0, 1/19, 1/3), ×6, 39 cm⁻¹, 5.1 km/s, 9.0 ps, 2.0%; branch 2 at q = (0, 1/19, 1/3), ×6, 25 cm⁻¹, 3.0 km/s, 22 ps, 1.7%; branch 3 at q = (0, 0, 1/3), ×2, 27 cm⁻¹, 4.4 km/s, 23 ps, 1.6%; branch 3 at q = (1/19, 1/19, 1/3), ×12, 58 cm⁻¹, 5.3 km/s, 4.2 ps, 1.6%. The modes nearest Γ also stand for the longer waves that the mesh misses, so their shares, and those of the lowest frequencies, depend on the mesh. The four-phonon rates are sampled at random, so the lifetime and share of a mode that is scattered mostly that way can be far off.", "It would be 21% higher without four-phonon scattering, the same with one isotope of each element, and 2% lower by relaxation times, which treat every collision as resisting the flow. Tunnelling between modes gives 12% of it, or 0.27 W/(m K), which is left out of the shares of the heat above. Our own correction for the longest sound waves, which phono3py's mesh samples poorly, gives 8% of the conductivity. In grains of 100 nm, whose walls scatter every phonon, it is 1.92 W/(m K), or 84% as much. Of the heat in those grains, tunnelling aside, half is carried below 81 cm⁻¹ and nine tenths below 241, and the lowest three branches carry 70%. With the bulk crystal's tunnelling, the conductivity within such a grain is 2.38 W/(m K) along a, 2.38 along b and 1.02 along c. Tunnelling isn't calculated again for the mean values without four-phonon scattering, with one isotope of each element and in grains, but is held at 0.27 W/(m K).", "By the fitted force constants, the lowest optical mode at Γ is 90 cm⁻¹, moving the atoms mostly perpendicular to c, with 80% of its kinetic energy on K and 20% on La; and the lowest mode of the waves that double the cell, at q = (0, 0, 3/2), is 44 cm⁻¹, moving the atoms mostly perpendicular to c, with 87% of its kinetic energy on La and 13% on O.", "At 600 K its phonons are strongly damped. Heat then also shifts their frequencies, which is left out, and can change the value by a third or more.", "A separate calculation of its harmonic spectrum, by frozen waves, found no imaginary mode at its own wavevectors."]}, "run_times": {"this_property": ["Drawing of randomly displaced supercells: 1 s on 4 vCPUs (AMD EPYC).", "r²SCAN single point, 110 runs: from 7 s (16 atoms, 2×2×2 k-mesh) to 39 s (32 atoms, 12 k-points) on 4 vCPUs (AMD EPYC), summing to 29 min.", "r²SCAN single point, 2 runs (32 atoms, 18 k-points): 14 to 17 s each on 16 vCPUs (AMD EPYC).", "r²SCAN DFPT permittivity and Born charges with their ground state (4 atoms, 108 k-points, further k-points of its own for the field's response): 7 s on 4 vCPUs (Intel Xeon 6975P-C).", "phono3py and FourPhonon, phonon Boltzmann transport with three-phonon scattering and randomly sampled four-phonon processes, after a fit of force constants to given forces (4 atoms, 3,249 three-phonon q-points): 2.5 min on 16 vCPUs (AMD EPYC).", "Together these used 2.7 vCPU-hours."]}}